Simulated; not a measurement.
{"formula": "HfNi6Ga6", "space_group": "Immm", "property": "relaxed structure and formation energy", "method": {"name": "r²SCAN", "program": "dft", "known_error": "On magnetic metals in our tests, it missed measured formation enthalpies by 0.08 eV per atom and volumes by 2% on average. Its competing phases and elements may have used any of our builds. Put on one zero, their energies agreed within 0.13 meV per atom in nine of ten, but about one magnetic run in fifty ended in another state."}, "notes": ["A learned potential took the relaxation's first steps, and DFT finished it. No distortion of lower symmetry was looked for, except any that an order of spins or orbitals brings, so the crystal may be unstable against one.", "The values with spin–orbit coupling rest on a further run, with no atom moved and the spins started along c. All the others leave it out.", "The hull is built from a list of measured and predicted phases of these elements, in the same method. Most of those were relaxed by a learned potential and then loosely by DFT, which in a few left the potential's cell as it was.", "In our tests the cohesive energies of 22 transition metals missed by 0.4 eV per atom on average, and a compound carries its elements' errors in proportion.", "The states at the Fermi level are averaged over about 0.1 eV.", "A label such as Ni1 counts that element's sites, in the structure's order.", "The formation energy is relative to hcp Hf, ferromagnetic fcc Ni and α-Ga.", "Our list of phases has no other structure of this formula, so none was compared."], "caution": "Some of these results are doubtful; see the notes after them.", "structure": {"cell": {"a": 4.924, "b": 8.066, "c": 8.494}, "sites": [["Hf", "2a", 0, 0, 0], ["Ni", "4h", 0, 0.262, 0.5], ["Ni", "8k", 0.25, 0.25, 0.25], ["Ga", "4g", 0, 0.3395, 0], ["Ga", "4i", 0, 0, 0.3424], ["Ga", "4j", 0.5, 0, 0.1794]], "relaxed_in": "r²SCAN", "before_relaxation": {"source": "a guess, made by putting other elements into another crystal's structure, and relaxing or resizing it with learned potentials", "space_group": "Immm", "cell": {"a": 4.923, "b": 8.079, "c": 8.462}, "sites": [["Hf", "2a", 0, 0, 0], ["Ni", "4h", 0, 0.2609, 0.5], ["Ni", "8k", 0.25, 0.25, 0.25], ["Ga", "4g", 0, 0.3397, 0], ["Ga", "4i", 0, 0, 0.3413], ["Ga", "4j", 0.5, 0, 0.1785]]}}, "values": {"formation_energy_eV_per_atom": -0.435, "energy_above_hull_meV_per_atom": 40, "cohesive_energy_eV_per_atom": 4.38, "band_gap_eV": 0.0, "states_at_fermi_level_per_eV_per_atom": 0.53, "unenhanced_sommerfeld_coefficient_mJ_per_K2_per_mol_of_atoms": 1.25, "density_g_per_cm3": 9.34, "volume_Å3_per_atom": 12.98, "magnetic_order": "ferromagnetic", "kind_of_order_is_decided_in_this_method": false, "net_moment_μB_per_formula_unit": 1.11, "formation_energy_with_spin_orbit_eV_per_atom": -0.435, "band_gap_with_spin_orbit_eV": 0.0, "states_at_fermi_level_with_spin_orbit_per_eV_per_atom": 0.52, "dimensions_of_bonding": 3, "is_polar": false, "nearest_neighbours_Å": {"Ni–Ga": 2.44, "Hf–Ga": 2.74}, "neighbours": {"Hf": "8 Ga (2 at 2.74, 4 at 2.90 and 2 at 2.91 Å) and 12 Ni (4 at 3.12 and 8 at 3.18 Å)", "Ni1": "6 Ga (2 at 2.45, 2 at 2.50 and 2 at 2.59 Å), 4 Ni at 2.46 Å and 2 Hf at 3.12 Å [distorted icosahedron]", "Ni2": "6 Ga (2 at 2.44, 2 at 2.49 and 2 at 2.56 Å), 4 Ni at 2.46 Å and 2 Hf at 3.18 Å [icosahedron]", "Ga1": "6 Ni (4 at 2.56 and 2 at 2.59 Å), 7 Ga (1 at 2.59, 2 at 3.01 and 4 at 3.09 Å) and 1 Hf at 2.74 Å", "Ga2": "6 Ni (4 at 2.49 and 2 at 2.50 Å), 7 Ga (1 at 2.68, 2 at 2.82 and 4 at 3.09 Å) and 1 Hf at 2.91 Å", "Ga3": "6 Ni (4 at 2.44 and 2 at 2.45 Å), 5 Ga (2 at 2.82, 2 at 3.01 and 1 at 3.05 Å) and 2 Hf at 2.90 Å"}, "lowest_mixture_of_other_formulas": [{"formula": "Ni2Ga3", "space_group": "P-3m1", "share_of_atoms": 0.385, "formation_energy_eV_per_atom": -0.426, "structure_is_from": "the Materials Project"}, {"formula": "NiGa", "space_group": "P6/mmm", "share_of_atoms": 0.308, "formation_energy_eV_per_atom": -0.402, "structure_is_by_analogy": true}, {"formula": "Ni2HfGa", "space_group": "P6_3/mmc", "share_of_atoms": 0.308, "formation_energy_eV_per_atom": -0.61, "structure_is_from": "Alexandria"}], "energy_above_that_mixture_meV_per_atom": 40}, "notes_on_the_results": {"notes": ["The NiGa in the mixture lies 41 meV per atom below a measured form, which is in space group Pm-3m (COD 1523760).", "The Ni₂HfGa in the mixture lies 56 meV per atom below a measured form, which is in space group Fm-3m (COD 1523077).", "The relaxed crystal is itself among the listed phases, one built by analogy with a form of HfFe₆Ga₆.", "The magnetic order is undecided, since the lowest states are too close to rank with confidence. DFT often gives a metal weak moments that the real one lacks, so this one's may not be real."]}, "run_times": {"relaxation_and_ground_state": ["The learned potential PET-OMat, first guess at the structure, which DFT may not use (13 atoms): 7 s on 4 vCPUs (AMD EPYC).", "r²SCAN single point, 5 runs (13 atoms): from 14 s (180 k-points, light settings) to 49 s (180 k-points, spin-polarised, light settings) on 4 vCPUs, summing to 1.9 min.", "r²SCAN single point, 16 runs (spin-polarised): from 13 s (13 atoms, 180 k-points, light settings) to 54 s (26 atoms, 270 k-points) on 16 vCPUs, summing to 7.9 min.", "r²SCAN relaxation, 3 runs (spin-polarised): from 20 s (13 atoms, 256 k-points, 5 steps) to 63 s (26 atoms, 270 k-points, 4 steps) on 16 vCPUs, summing to 2.2 min.", "r²SCAN single point with band energies (13 atoms, 540 k-points, bands at 228 k-points, spin-polarised): 37 s on 16 vCPUs (AMD EPYC).", "r²SCAN single point with density of states (13 atoms, 144 k-points, 1,152-point k-mesh for the density of states, spin-polarised): 29 s on 16 vCPUs (AMD EPYC).", "r²SCAN+SOC single point with density of states (13 atoms, 144 k-points, 1,152-point k-mesh for the density of states): 69 s on 16 vCPUs (AMD EPYC).", "Together these used 3.4 vCPU-hours."]}}